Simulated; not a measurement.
{"defect": "a vacancy of Ga", "place": "6.0 Å into the Al₀.₅Ga₀.₅N from interface 2, the N face, (000-1), of GaN against Al₀.₅Ga₀.₅N", "stack": "Al₀.₅Ga₀.₅N on GaN(0001)", "series": ["the Ga vacancy in a stack of Al₀.₅Ga₀.₅N on GaN(0001), by its depth at interface 2, the N face, (000-1), of GaN against Al₀.₅Ga₀.₅N"], "model": "The clean cell has 320 atoms and is 12.7 × 11.0 Å in the plane. It repeats 13 Å of GaN and 13 Å of Al₀.₅Ga₀.₅N, with no vacuum. The cell is a coherent (0001) superlattice of 13 Å of GaN and 13 Å of Al₀.₅Ga₀.₅N, with GaN's r²SCAN lattice constant in the plane (a = 3.184 Å). The Al₀.₅Ga₀.₅N is stretched by 1.3%. An alloy is ordered, so that each site's four neighbours have their sublattice's mean composition, and its band edges differ somewhat from a random one's. The stack has no carriers to screen its interfaces' polarisation charges, so each layer has a field, and there is no electron gas. It was built from the ideal lattices, and r²SCAN relaxed its atoms and its period.", "method": "Plane-wave PAW DFT in our DFT code, with waves that fade out about a cutoff of 510 eV and end at 561, the one k-point (¼, ¼, ¼) and 0.01 eV of Gaussian smearing. The meta-GGA r²SCAN and the screened hybrid HSE06 each relaxed all the atoms, at a fixed lattice. The learned potential PET-MAD, which knows no charge, relaxed 86 starts near this site and proposed 32 forms. Rough neutral single points, and then the relaxed states' orbitals, suggested which charges could be stable with the Fermi level between about -0.5 and 3.7 eV on HSE06's scale below. No charge past ±4 was tried, nor past ±2 in a cell that differs from the clean one only by an O atom or an added H. r²SCAN relaxed the likeliest forms, and some that were built by rule, with the charge +4, +3, +2, +1, 0, −1, −2 or −3. In each charge that it held, it also relaxed any new form among the lowest two that another learned potential found from those forms and 32 or more distortions. That search had two rounds, whose starts and forms are counted together, repeats included. The second had more and other distortions, and handed up to twice as many forms to r²SCAN. HSE06 relaxed the lowest of them and further starts, with the charge +4, +3, +2, +1, 0, −1, −2 or −3. Each charge's lowest state was then solved again, in every functional, with a free spin and a search for lower electronic states. A charge counts only if it stays at the defect. Its periodic images are removed by this study's own solution of Komsa and Pasquarello's model, with a Gaussian charge and a fitted dipole between layers of calculated permittivity, lined up at the far atoms. As a check, HSE06 relaxed each state again in a cell of twice the area, without that search. A layer's band edges are calculated apart, in the same functional on a k-mesh, and lined up by the potential at its inner atoms. They are the bulk material's, and lack a thin layer's confinement, though a monolayer's are those of the lone sheet. A crystal's have r²SCAN's shift from spin–orbit coupling, which nothing else has, and a glass's lie in the tails of its bands. No energy has vibrations or temperature.", "known_errors": "Against 10 measured levels of dangling bonds at Si and SiC under SiO₂, HSE06 was 0.58 eV off on average (28% of the gap). That failed our check, as it did no better between like cases than predicting no change. On Si its +1/0 levels were on average 0.31 eV too low (28%), and its 0/−1 levels 0.13 eV too high (12%). On SiC those of a C adatom over a second-layer C, which may not be the measured centre, were 2.01 eV too high (62%). Against 46 measured levels of main-group defects in bulk crystals, placed in the middle of such stacks' channels, HSE06 gave a value for 43, and was 0.13 eV off on average (7% of the gap). That missed our marks, but beat predicting no change between like cases. Against 24 measured levels of transition metals placed likewise, HSE06 was 0.18 eV off on average (13% of the gap). That passed our check. Against 7 measured valence offsets of heterojunctions, HSE06 was 0.12 eV off on average (23% of their size). That missed our marks, but beat predicting no change between like cases. HSE06's isotropic hyperfine couplings were a median of 22% from 9 measured ones. That missed our marks, but beat predicting no change between like cases. A 4×4 k-mesh moved r²SCAN's formation energies of seven defects by up to 0.03 eV (about 1%) in a stack on Si that is 12 Å wide, and a Si vacancy's by 0.18 eV (about 5%) in one of 11 Å. The search for forms had one round unless the method says two, and it can miss a lower one, above all in a glass. After one round, a harder search put some charge over 0.1 eV lower in r²SCAN in 18 of 70 random defects, by 0.55 eV on average (19% of those formation energies) and up to 1.3. After two, a third round did so in 8 of 50 others, by 0.47 eV on average (23% of those formation energies) and up to 1.0. A state with fewer than two unpaired electrons had our DFT code's light search for lower electronic states, and its standard one lowered none of 180 such states. In 139 defects, VASP's r²SCAN levels on the same structures differed by 0.02 eV on average (0.8% of the first layer's HSE06 gap).", "notes": ["In HSE06's charge +4, +3 and +2 a neighbouring N has moved into the vacant site and left its own, which makes another defect. So a level between such a charge and another joins two different defects.", "In charge +4 and +3 the atoms ended in different forms in HSE06 and r²SCAN, so part of their difference is one of structure.", "A cell of twice the area moves HSE06's energy of charge +4 by +0.17 eV, so the values aren't converged to better than that.", "HSE06's charge +1 has opposed spins, and is a broken-symmetry state.", "At a level outside the gap of GaN, one of the two charges would in time give its carrier to those bands. It stays at the defect here, since this thin cell's gap is wider or its own atoms hold it."], "conventions": "Edges, levels and orbitals count from each functional's own valence edge of GaN, where that layer comes nearest to the defect. A formation energy has the Fermi level there, and exchanges atoms with α-Ga. A solid element has its r²SCAN structure, a dense k-mesh, and no spin unless it's Cr, Mn, Fe, Co or Ni. A hybrid's energy for a metal is a doubtful zero, as the program often warned there of an unstable state, and its search lowered Co and Ni by 0.1 to 0.3 eV an atom. Atoms keep their numbers in the clean stack. The near atoms' places count from the defect's centre, with z across the layers. Each is at its periodic image nearest that, so a bond may cross the cell's edge. An IAO charge is an atom's charge in our DFT code's intrinsic atomic orbitals. A distortion includes any shift of whole layers against each other, which so small a cell can exaggerate.", "the_site_in_the_clean_stack_in_HSE06": {"atoms": [{"atom": "Ga250", "bonds_angstrom": ["N 1.960", "N 1.960", "N 1.962", "N 1.968"], "bond_angles_degrees": [107.6, 108.6, 108.6, 108.6, 111.7, 111.7], "iao_charge": 0.84}], "distances_between_its_neighbours_angstrom": [3.17, 3.18, 3.19, 3.19, 3.25, 3.25]}, "band_edges_eV": {"HSE06": {"GaN": {"valence": 0.0, "conduction": 3.21}, "Al₀.₅Ga₀.₅N": {"valence": -0.47, "conduction": 3.68}}, "HISS": {"GaN": {"valence": 0.0, "conduction": 4.06}, "Al₀.₅Ga₀.₅N": {"valence": -0.52, "conduction": 4.54}}, "TASK": {"GaN": {"valence": 0.0, "conduction": 3.11}, "Al₀.₅Ga₀.₅N": {"valence": -0.49, "conduction": 3.68}}, "r²SCAN": {"GaN": {"valence": 0.0, "conduction": 2.36}, "Al₀.₅Ga₀.₅N": {"valence": -0.46, "conduction": 2.9}}, "G₀W₀ from HSE06, in the bulk crystal, on HSE06's scale, with no like correction to the defect's levels": {"known_error": "G₀W₀'s edges aren't shown to be better than the hybrids'. It has no vertex terms or vibrations, its gap of Si is 1.41 eV, or 26% over the 1.12 measured at room temperature, and a start from r²SCAN made seven crystals' gaps 6 to 15% narrower.", "GaN": {"valence": -0.8, "conduction": 3.11}, "Al₀.₅Ga₀.₅N": {"valence": -1.33, "conduction": 3.66}}}, "lowest held charges as the Fermi level rises through the gap of GaN": {"HSE06": ["+3", "0", "−1", "−2", "−3"], "HISS": ["+4", "+3", "+1", "0", "−1", "−2", "−3"], "TASK": ["0", "−1", "−2", "−3"], "r²SCAN": ["0", "−1", "−2", "−3"]}, "charge_transition_levels": [{"charges": "+4/+3", "eV": {"HSE06": -0.16, "HISS": 0.26, "TASK": -0.76, "r²SCAN": -0.68}, "against GaN": {"under the valence edge": ["HSE06", "TASK", "r²SCAN"], "in the gap": ["HISS"]}, "in_HSE06": {"both_charges_can_be_the_lowest": true, "mass_weighted_distortion_angstrom_root_u": 1.8, "from the edges of GaN, eV": {"over_valence": -0.16, "under_conduction": 3.37}, "from the edges of Al₀.₅Ga₀.₅N, eV": {"over_valence": 0.3, "under_conduction": 3.84}, "at the fixed atoms of charge +4": {"vertical_level_eV": 0.61, "relaxation_energy_eV": 0.77}, "eV in a cell of twice the area": -0.19}}, {"charges": "+3/+2", "eV": {"HSE06": 0.83, "HISS": 1.15, "TASK": 0.22, "r²SCAN": 0.2}, "against GaN": {"in the gap": ["HSE06", "HISS", "TASK", "r²SCAN"]}, "in_HSE06": {"both_charges_can_be_the_lowest": false, "mass_weighted_distortion_angstrom_root_u": 13.3, "note": "The two charges differ in their bonds, so the distortion and any relaxation energy include that rebonding, which may have a barrier.", "from the edges of GaN, eV": {"over_valence": 0.83, "under_conduction": 2.38}, "from the edges of Al₀.₅Ga₀.₅N, eV": {"over_valence": 1.3, "under_conduction": 2.85}, "at the fixed atoms of charge +3": {"vertical_level_eV": 1.93, "relaxation_energy_eV": 1.1}, "at the fixed atoms of charge +2": {"vertical_level_eV": -0.4, "relaxation_energy_eV": 1.23}, "eV in a cell of twice the area": 0.8}}, {"charges": "+3/0", "eV": {"HSE06": 0.49, "HISS": 0.74, "TASK": -0.28, "r²SCAN": -0.27}, "against GaN": {"in the gap": ["HSE06", "HISS"], "under the valence edge": ["TASK", "r²SCAN"]}, "in_HSE06": {"both_charges_can_be_the_lowest": true, "mass_weighted_distortion_angstrom_root_u": 11.3, "note": "The two charges differ in their bonds, so the distortion and any relaxation energy include that rebonding, which may have a barrier.", "from the edges of GaN, eV": {"over_valence": 0.49, "under_conduction": 2.72}, "from the edges of Al₀.₅Ga₀.₅N, eV": {"over_valence": 0.96, "under_conduction": 3.19}, "eV in a cell of twice the area": 0.44}}, {"charges": "+2/+1", "eV": {"HSE06": 0.17, "HISS": -0.1, "TASK": -0.82, "r²SCAN": -0.82}, "against GaN": {"in the gap": ["HSE06"], "under the valence edge": ["HISS", "TASK", "r²SCAN"]}, "in_HSE06": {"both_charges_can_be_the_lowest": false, "mass_weighted_distortion_angstrom_root_u": 10.6, "note": "The two charges differ in their bonds, so the distortion and any relaxation energy include that rebonding, which may have a barrier.", "from the edges of GaN, eV": {"over_valence": 0.17, "under_conduction": 3.05}, "from the edges of Al₀.₅Ga₀.₅N, eV": {"over_valence": 0.63, "under_conduction": 3.52}, "at the fixed atoms of charge +2": {"vertical_level_eV": 2.67, "relaxation_energy_eV": 2.51}, "eV in a cell of twice the area": 0.05}}, {"charges": "+1/0", "eV": {"HSE06": 0.47, "HISS": 1.18, "TASK": -0.23, "r²SCAN": -0.21}, "against GaN": {"in the gap": ["HSE06", "HISS"], "under the valence edge": ["TASK", "r²SCAN"]}, "in_HSE06": {"both_charges_can_be_the_lowest": false, "mass_weighted_distortion_angstrom_root_u": 1.3, "from the edges of GaN, eV": {"over_valence": 0.47, "under_conduction": 2.74}, "from the edges of Al₀.₅Ga₀.₅N, eV": {"over_valence": 0.94, "under_conduction": 3.21}, "at the fixed atoms of charge +1": {"vertical_level_eV": 0.86, "relaxation_energy_eV": 0.39}, "at the fixed atoms of charge 0": {"vertical_level_eV": 0.09, "relaxation_energy_eV": 0.38}, "eV in a cell of twice the area": 0.47}}, {"charges": "0/−1", "eV": {"HSE06": 1.18, "HISS": 1.46, "TASK": 0.61, "r²SCAN": 0.71}, "against GaN": {"in the gap": ["HSE06", "HISS", "TASK", "r²SCAN"]}, "in_HSE06": {"both_charges_can_be_the_lowest": true, "mass_weighted_distortion_angstrom_root_u": 1.8, "from the edges of GaN, eV": {"over_valence": 1.18, "under_conduction": 2.03}, "from the edges of Al₀.₅Ga₀.₅N, eV": {"over_valence": 1.65, "under_conduction": 2.5}, "at the fixed atoms of charge 0": {"vertical_level_eV": 1.84, "relaxation_energy_eV": 0.66}, "at the fixed atoms of charge −1": {"vertical_level_eV": 0.6, "relaxation_energy_eV": 0.58}, "eV in a cell of twice the area": 1.17}}, {"charges": "−1/−2", "eV": {"HSE06": 1.58, "HISS": 1.99, "TASK": 1.06, "r²SCAN": 1.13}, "against GaN": {"in the gap": ["HSE06", "HISS", "TASK", "r²SCAN"]}, "in_HSE06": {"both_charges_can_be_the_lowest": true, "mass_weighted_distortion_angstrom_root_u": 1.5, "from the edges of GaN, eV": {"over_valence": 1.58, "under_conduction": 1.63}, "from the edges of Al₀.₅Ga₀.₅N, eV": {"over_valence": 2.05, "under_conduction": 2.1}, "at the fixed atoms of charge −1": {"vertical_level_eV": 2.21, "relaxation_energy_eV": 0.63}, "at the fixed atoms of charge −2": {"vertical_level_eV": 1.0, "relaxation_energy_eV": 0.58}, "eV in a cell of twice the area": 1.62}}, {"charges": "−2/−3", "eV": {"HSE06": 1.95, "HISS": 2.43, "TASK": 1.42, "r²SCAN": 1.47}, "against GaN": {"in the gap": ["HSE06", "HISS", "TASK", "r²SCAN"]}, "in_HSE06": {"both_charges_can_be_the_lowest": true, "mass_weighted_distortion_angstrom_root_u": 1.6, "from the edges of GaN, eV": {"over_valence": 1.95, "under_conduction": 1.26}, "from the edges of Al₀.₅Ga₀.₅N, eV": {"over_valence": 2.42, "under_conduction": 1.73}, "at the fixed atoms of charge −2": {"vertical_level_eV": 2.74, "relaxation_energy_eV": 0.79}, "at the fixed atoms of charge −3": {"vertical_level_eV": 1.34, "relaxation_energy_eV": 0.61}, "eV in a cell of twice the area": 1.95}}], "U = E(q+1) + E(q−1) − 2E(q), in eV, by q": {"+3": {"HSE06": 1.0, "HISS": 0.89, "TASK": 0.98, "r²SCAN": 0.88}, "+2": {"HSE06": -0.67, "HISS": -1.25, "TASK": -1.04, "r²SCAN": -1.02}, "+1": {"HSE06": 0.3, "HISS": 1.28, "TASK": 0.59, "r²SCAN": 0.62}, "0": {"HSE06": 0.71, "HISS": 0.28, "TASK": 0.84, "r²SCAN": 0.91}, "−1": {"HSE06": 0.4, "HISS": 0.54, "TASK": 0.46, "r²SCAN": 0.42}, "−2": {"HSE06": 0.37, "HISS": 0.43, "TASK": 0.36, "r²SCAN": 0.34}}, "charge_states": [{"charge": "+4", "formation_energy_eV": {"HSE06": 6.52, "HISS": 5.58, "r²SCAN": 8.93}, "in_HSE06": {"net_spin_moment_mu_B": 1, "atoms": [{"atom": "N230", "bonds_angstrom": {"N266": 1.263, "N226": 1.403}, "bond_angles_degrees": [120.1], "iao_charge": 0.07, "iao_charge_in_the_clean_stack": -0.96}, {"atom": "N226", "bonds_angstrom": {"N230": 1.403, "Al246": 2.01, "Al210": 2.066, "Ga254": 2.096}, "bond_angles_degrees": [98.8, 101.5, 104.7, 108.3, 120.1, 122.0], "iao_charge": -0.6, "iao_charge_in_the_clean_stack": -0.96}, {"atom": "N266", "bonds_angstrom": {"N230": 1.263, "Al274": 1.995, "Al278": 2.118}, "bond_angles_degrees": [111.0, 116.8, 119.0], "iao_charge": -0.42, "iao_charge_in_the_clean_stack": -0.96}, {"atom": "N237", "bonds_angstrom": {"Al247": 1.885, "Al241": 1.894, "Ga221": 1.956}, "bond_angles_degrees": [113.1, 113.5, 120.8], "iao_charge": -0.68, "iao_charge_in_the_clean_stack": -0.96}, {"atom": "Al214", "bonds_angstrom": {"N202": 1.846, "N194": 1.847, "N208": 1.848, "N166": 2.186}, "bond_angles_degrees": [91.9, 95.6, 95.7, 118.7, 119.4, 120.2], "iao_charge": 1.11, "iao_charge_in_the_clean_stack": 1.08}, {"atom": "Al242", "bonds_angstrom": {"N258": 1.815, "N234": 1.818, "N238": 1.822}, "bond_angles_degrees": [115.1, 115.7, 123.3], "iao_charge": 1.13, "iao_charge_in_the_clean_stack": 1.08}, {"atom": "Ga256", "bonds_angstrom": {"N228": 1.871, "N235": 1.872, "N272": 1.882}, "bond_angles_degrees": [115.8, 115.8, 122.2], "iao_charge": 0.91, "iao_charge_in_the_clean_stack": 0.84}, {"atom": "Ga285", "bonds_angstrom": {"N301": 1.87, "N257": 1.872, "N263": 1.88}, "bond_angles_degrees": [117.0, 117.1, 118.7], "iao_charge": 0.9, "iao_charge_in_the_clean_stack": 0.84}], "distances_across_the_defect_angstrom": {"N230–N266": 1.26, "N230–N226": 1.4, "N226–N266": 2.31, "N230–N237": 2.96, "N266–N237": 3.41, "N226–N237": 3.42}, "new_bonds_angstrom": {"N166–Al214": 2.19, "N226–N230": 1.4, "N230–N266": 1.26}, "broken_bonds_angstrom": {"Al214–N230": 3.94, "N230–Al242": 3.05, "N230–Ga256": 3.8, "N266–Ga285": 2.98}, "largest_move_of_a_host_atom_angstrom": {"within 5 Å": 2.0, "beyond": 0.2}, "hirshfeld_spins": {"N237": 0.74}, "hyperfine_couplings_MHz": [{"atom": "N237", "isotope": "N-14", "isotropic": 28.1, "principal_values": [-10.8, -10.2, 105.3]}, {"atom": "Ga221", "isotope": "Ga-69", "isotropic": -93.9, "principal_values": [-99.2, -95.3, -87.1]}, {"atom": "Al247", "isotope": "Al-27", "isotropic": -32.2, "principal_values": [-34.0, -33.1, -29.6]}, {"atom": "Al241", "isotope": "Al-27", "isotropic": -30.8, "principal_values": [-32.6, -31.7, -28.1]}], "localised_orbitals": [{"eV": 0.43, "spin": "down", "filling": 0.0, "share_on_the_near_atoms": 0.83, "largest_shares": {"N237": 0.66}}, {"eV": 1.28, "spin": "up", "filling": 0.0, "share_on_the_near_atoms": 0.84, "largest_shares": {"N230": 0.33, "N266": 0.24, "N226": 0.08, "Ga285": 0.07}}, {"eV": 1.31, "spin": "down", "filling": 0.0, "share_on_the_near_atoms": 0.83, "largest_shares": {"N230": 0.32, "N266": 0.23, "N226": 0.07, "Ga285": 0.07}}], "included_correction_for_periodic_images_eV": 1.43, "near_atoms_angstrom": {"N230": [0.46, 0.5, 0.2], "N266": [0.33, 0.4, 1.45], "N226": [0.09, 1.69, -0.45], "N237": [-1.87, -1.1, -0.67], "Al210": [0.02, 1.75, -2.52], "Al278": [1.67, -0.9, 2.45], "N202": [0.0, -0.02, -3.11], "Ga254": [-1.65, 2.74, 0.05], "Ga221": [-1.62, -0.97, -2.6], "Al274": [0.01, 2.05, 2.53], "Al241": [-3.26, 0.01, -0.01], "Al246": [1.68, 2.82, 0.04], "Al247": [-1.64, -2.85, -0.01], "Ga285": [-1.95, -1.11, 2.63], "Ga256": [1.57, -3.13, 0.07], "Al242": [3.5, 0.21, 0.09], "N272": [1.6, -2.71, 1.91], "N258": [3.18, 0.02, 1.87], "N234": [3.19, 1.87, -0.59], "N263": [-1.65, -2.8, 1.88], "N257": [-3.26, 0.0, 1.88], "Al214": [1.58, -0.95, -3.28], "N235": [-0.07, -3.74, -0.6], "N208": [1.61, -2.79, -3.12], "N194": [3.17, -0.01, -3.19], "N301": [-1.65, -0.93, 4.47], "N238": [4.73, -0.94, -0.6], "N228": [3.21, -3.65, -0.67], "N166": [1.61, -0.93, -5.47]}}, "change of HSE06's formation energy in a cell of twice the area, eV": 0.17, "higher_forms_without_the_electronic_search": {"HSE06": [{"eV_higher": 0.21, "net_spin_moment_mu_B": 1, "new_bonds_angstrom": {"N162–Al210": 2.19, "Al214–N226": 1.9, "N226–Al242": 1.88, "N226–Ga256": 1.94, "N230–N237": 1.4, "N230–N266": 1.26}, "broken_bonds_angstrom": {"Al210–N226": 4.26, "Al214–N230": 3.8, "N226–Al246": 4.05, "N226–Ga254": 5.55, "N230–Al242": 3.92, "N230–Ga256": 3.71, "N266–Al278": 2.93}}], "r²SCAN": [{"eV_higher": 0.19, "net_spin_moment_mu_B": 1, "new_bonds_angstrom": {"N162–Al210": 2.2, "Al214–N226": 1.9, "N226–Al242": 1.88, "N226–Ga256": 1.93, "N230–N237": 1.41, "N230–N266": 1.28}, "broken_bonds_angstrom": {"Al210–N226": 4.25, "Al214–N230": 3.77, "N226–Al246": 4.04, "N226–Ga254": 5.53, "N230–Al242": 3.89, "N230–Ga256": 3.69, "N266–Al278": 2.86}}, {"eV_higher": 0.3, "net_spin_moment_mu_B": 1, "new_bonds_angstrom": {"N162–Al210": 2.16, "Al214–N226": 2.07, "N226–N230": 1.46, "N226–Al242": 2.15, "N226–Ga256": 2.1, "N230–N237": 1.48, "N230–N266": 1.45}, "broken_bonds_angstrom": {"Al210–N226": 4.12, "Al214–N230": 3.11, "N226–Al246": 3.91, "N226–Ga254": 4.98, "N230–Al242": 3.18, "N230–Ga256": 2.88}}]}}, {"charge": "+3", "formation_energy_eV": {"HSE06": 6.35, "HISS": 5.85, "r²SCAN": 8.25}, "in_HSE06": {"net_spin_moment_mu_B": 0, "atoms": [{"atom": "N230", "bonds_angstrom": {"N266": 1.262, "N226": 1.407}, "bond_angles_degrees": [120.0], "iao_charge": 0.1, "iao_charge_in_the_clean_stack": -0.96}, {"atom": "N226", "bonds_angstrom": {"N230": 1.407, "Al246": 1.993, "Al210": 2.063, "Ga254": 2.094}, "bond_angles_degrees": [97.7, 100.8, 105.2, 109.0, 120.1, 122.6], "iao_charge": -0.6, "iao_charge_in_the_clean_stack": -0.96}, {"atom": "N266", "bonds_angstrom": {"N230": 1.262, "Al274": 1.982, "Al278": 2.084}, "bond_angles_degrees": [112.3, 116.1, 118.6], "iao_charge": -0.42, "iao_charge_in_the_clean_stack": -0.96}, {"atom": "N237", "bonds_angstrom": {"Al247": 1.805, "Al241": 1.813, "Ga221": 1.875}, "bond_angles_degrees": [109.6, 110.0, 118.0], "iao_charge": -1.07, "iao_charge_in_the_clean_stack": -0.96}, {"atom": "Al214", "bonds_angstrom": {"N202": 1.835, "N208": 1.847, "N194": 1.849, "N166": 2.24}, "bond_angles_degrees": [90.9, 94.6, 94.6, 119.0, 119.1, 120.8], "iao_charge": 1.12, "iao_charge_in_the_clean_stack": 1.08}, {"atom": "Al242", "bonds_angstrom": {"N258": 1.817, "N234": 1.819, "N238": 1.822}, "bond_angles_degrees": [114.5, 115.8, 122.9], "iao_charge": 1.13, "iao_charge_in_the_clean_stack": 1.08}, {"atom": "Ga256", "bonds_angstrom": {"N235": 1.866, "N228": 1.878, "N272": 1.887}, "bond_angles_degrees": [114.8, 116.2, 122.4], "iao_charge": 0.91, "iao_charge_in_the_clean_stack": 0.84}, {"atom": "Ga285", "bonds_angstrom": {"N257": 1.867, "N263": 1.876, "N301": 1.89}, "bond_angles_degrees": [115.8, 115.9, 119.8], "iao_charge": 0.91, "iao_charge_in_the_clean_stack": 0.84}], "distances_across_the_defect_angstrom": {"N230–N266": 1.26, "N230–N226": 1.41, "N226–N266": 2.31, "N230–N237": 2.88, "N266–N237": 3.3, "N226–N237": 3.32}, "new_bonds_angstrom": {"N166–Al214": 2.24, "N226–N230": 1.41, "N230–N266": 1.26}, "broken_bonds_angstrom": {"Al214–N230": 3.91, "N230–Al242": 2.98, "N230–Ga256": 3.78, "N266–Ga285": 2.98}, "largest_move_of_a_host_atom_angstrom": {"within 5 Å": 1.98, "beyond": 0.18}, "localised_orbitals": [{"eV": -0.67, "spin": "both", "filling": 1.0, "share_on_the_near_atoms": 0.74, "largest_shares": {"N237": 0.59}}, {"eV": 1.69, "spin": "both", "filling": 0.0, "share_on_the_near_atoms": 0.83, "largest_shares": {"N230": 0.33, "N266": 0.23, "Ga285": 0.08, "N226": 0.07}}, {"eV": 2.31, "spin": "both", "filling": 0.0, "share_on_the_near_atoms": 0.59, "largest_shares": {"Ga256": 0.27, "Al242": 0.13, "N230": 0.07, "N228": 0.06}}], "included_correction_for_periodic_images_eV": 0.76, "near_atoms_angstrom": {"N230": [0.52, 0.52, 0.22], "N266": [0.37, 0.41, 1.47], "N226": [0.12, 1.69, -0.44], "N237": [-1.77, -1.04, -0.6], "Al210": [0.02, 1.74, -2.5], "Al278": [1.67, -0.89, 2.44], "Ga221": [-1.63, -0.97, -2.46], "N202": [0.0, -0.02, -3.12], "Ga254": [-1.64, 2.71, 0.05], "Al241": [-3.19, -0.06, -0.04], "Al247": [-1.65, -2.75, -0.04], "Al274": [0.01, 2.05, 2.52], "Al246": [1.68, 2.82, 0.04], "Ga285": [-1.94, -1.1, 2.59], "Ga256": [1.55, -3.12, 0.07], "Al242": [3.48, 0.21, 0.09], "N272": [1.6, -2.7, 1.91], "N258": [3.19, 0.02, 1.88], "Al214": [1.58, -0.95, -3.25], "N234": [3.19, 1.87, -0.58], "N263": [-1.66, -2.81, 1.88], "N257": [-3.27, 0.0, 1.88], "N235": [-0.08, -3.75, -0.59], "N208": [1.61, -2.79, -3.12], "N194": [3.17, -0.02, -3.19], "N301": [-1.64, -0.93, 4.45], "N238": [4.72, -0.93, -0.6], "N228": [3.2, -3.64, -0.66], "N166": [1.61, -0.93, -5.49]}}, "change of HSE06's formation energy in a cell of twice the area, eV": 0.14, "higher_forms_without_the_electronic_search": {"r²SCAN": [{"eV_higher": 0.2, "net_spin_moment_mu_B": 0, "new_bonds_angstrom": {"N162–Al210": 2.26, "Al214–N226": 1.82, "N226–Al242": 1.81, "N226–Ga256": 1.87, "N230–N237": 1.43, "N230–N266": 1.29}, "broken_bonds_angstrom": {"Al210–N226": 4.17, "Al214–N230": 3.69, "N226–Al246": 3.95, "N226–Ga254": 5.38, "N230–Al242": 3.8, "N230–Ga256": 3.62, "N266–Al278": 2.77}}, {"eV_higher": 0.46, "net_spin_moment_mu_B": 0, "new_bonds_angstrom": {"N226–N237": 1.6, "N230–N237": 1.59, "N237–N266": 1.58}, "broken_bonds_angstrom": {"Ga221–N237": 3.7, "N237–Al241": 3.7, "N237–Al247": 3.7}}, {"eV_higher": 2.29, "net_spin_moment_mu_B": 0, "new_bonds_angstrom": {"N229–N237": 1.74}, "broken_bonds_angstrom": {"N229–Ga249": 2.97}}]}}, {"charge": "+2", "formation_energy_eV": {"HSE06": 7.19, "HISS": 7.0, "r²SCAN": 8.45}, "in_HSE06": {"net_spin_moment_mu_B": 1, "atoms": [{"atom": "N230", "bonds_angstrom": {"N226": 1.459, "Al242": 1.96, "Ga256": 2.057, "Al214": 2.059}, "bond_angles_degrees": [98.8, 100.0, 103.9, 108.6, 120.3, 123.5], "iao_charge": -0.61, "iao_charge_in_the_clean_stack": -0.96}, {"atom": "N226", "bonds_angstrom": {"N266": 1.427, "N230": 1.459}, "bond_angles_degrees": [119.2], "iao_charge": -0.06, "iao_charge_in_the_clean_stack": -0.96}, {"atom": "N266", "bonds_angstrom": {"N226": 1.427, "Al278": 1.941, "Al274": 2.001, "Ga285": 2.229}, "bond_angles_degrees": [100.0, 104.5, 106.1, 109.6, 111.0, 125.1], "iao_charge": -0.6, "iao_charge_in_the_clean_stack": -0.96}, {"atom": "N237", "bonds_angstrom": {"Al241": 1.806, "Al247": 1.814, "Ga221": 1.863}, "bond_angles_degrees": [109.9, 111.4, 119.2], "iao_charge": -1.06, "iao_charge_in_the_clean_stack": -0.96}, {"atom": "Al210", "bonds_angstrom": {"N202": 1.834, "N206": 1.843, "N198": 1.847, "N162": 2.277}, "bond_angles_degrees": [90.2, 93.8, 94.0, 118.9, 119.4, 121.0], "iao_charge": 1.12, "iao_charge_in_the_clean_stack": 1.08}, {"atom": "Al246", "bonds_angstrom": {"N262": 1.814, "N234": 1.819, "N239": 1.845}, "bond_angles_degrees": [113.7, 116.2, 120.6], "iao_charge": 1.12, "iao_charge_in_the_clean_stack": 1.08}, {"atom": "Ga254", "bonds_angstrom": {"N233": 1.869, "N231": 1.881, "N270": 1.882}, "bond_angles_degrees": [114.8, 117.3, 120.9], "iao_charge": 0.9, "iao_charge_in_the_clean_stack": 0.84}], "distances_across_the_defect_angstrom": {"N226–N266": 1.43, "N230–N226": 1.46, "N230–N266": 2.49, "N226–N237": 2.88, "N266–N237": 3.26, "N230–N237": 3.3}, "new_bonds_angstrom": {"N162–Al210": 2.28, "N226–N230": 1.46, "N226–N266": 1.43}, "broken_bonds_angstrom": {"Al210–N226": 3.92, "N226–Al246": 2.94, "N226–Ga254": 3.69}, "largest_move_of_a_host_atom_angstrom": {"within 5 Å": 1.97, "beyond": 0.17}, "hirshfeld_spins": {"N226": 0.59, "N230": 0.1, "N266": 0.09}, "hyperfine_couplings_MHz": [{"atom": "Ga285", "isotope": "Ga-69", "isotropic": 186.0, "principal_values": [170.7, 171.0, 216.1]}, {"atom": "N226", "isotope": "N-14", "isotropic": 54.1, "principal_values": [15.7, 16.0, 130.5]}, {"atom": "Al242", "isotope": "Al-27", "isotropic": 45.9, "principal_values": [42.4, 43.0, 52.2]}, {"atom": "Al278", "isotope": "Al-27", "isotropic": 18.0, "principal_values": [15.3, 16.0, 22.8]}], "localised_orbitals": [{"eV": -0.49, "spin": "up", "filling": 1.0, "share_on_the_near_atoms": 0.78, "largest_shares": {"N237": 0.33, "N226": 0.13, "N266": 0.12, "N230": 0.07}}, {"eV": -0.31, "spin": "down", "filling": 1.0, "share_on_the_near_atoms": 0.79, "largest_shares": {"N237": 0.63}}, {"eV": -0.18, "spin": "up", "filling": 1.0, "share_on_the_near_atoms": 0.82, "largest_shares": {"N237": 0.31, "N226": 0.24, "N266": 0.08, "N230": 0.07}}, {"eV": 2.51, "spin": "up", "filling": 0.0, "share_on_the_near_atoms": 0.58, "largest_shares": {"Ga254": 0.24, "Al246": 0.16, "N226": 0.07, "Al210": 0.06}}, {"eV": 2.53, "spin": "down", "filling": 0.0, "share_on_the_near_atoms": 0.61, "largest_shares": {"Ga254": 0.2, "Al246": 0.17, "N226": 0.13, "Al210": 0.05}}, {"eV": 2.61, "spin": "down", "filling": 0.0, "share_on_the_near_atoms": 0.82, "largest_shares": {"N226": 0.43, "N230": 0.07, "N266": 0.07}}], "included_correction_for_periodic_images_eV": 0.33, "near_atoms_angstrom": {"N226": [0.61, 0.22, 0.29], "N266": [0.28, 0.0, 1.66], "N230": [1.47, -0.75, -0.39], "N237": [-1.81, -1.05, -0.61], "Al214": [1.49, -0.85, -2.45], "Ga285": [-1.59, -0.97, 2.39], "Al274": [0.06, 1.82, 2.47], "N202": [-0.04, 0.0, -3.11], "Ga221": [-1.67, -0.94, -2.46], "Ga256": [1.51, -2.75, 0.06], "Al241": [-3.21, -0.06, -0.04], "Al278": [1.71, -0.98, 2.53], "Al242": [3.21, 0.03, 0.06], "Al247": [-1.65, -2.77, -0.04], "Al246": [1.87, 2.87, 0.11], "Ga254": [-1.91, 2.89, 0.08], "N270": [-1.53, 2.74, 1.92], "N262": [1.6, 2.75, 1.9], "Al210": [-0.04, 1.84, -3.22], "N234": [3.19, 1.82, -0.58], "N233": [-3.27, 1.8, -0.6], "N198": [1.56, 2.75, -3.18], "N206": [-1.62, 2.79, -3.13], "N239": [1.54, 4.55, -0.57], "N231": [-1.57, 4.58, -0.66], "N162": [0.0, 1.85, -5.5]}}, "change of HSE06's formation energy in a cell of twice the area, eV": 0.11, "higher_forms_without_the_electronic_search": {"r²SCAN": [{"eV_higher": 0.07, "net_spin_moment_mu_B": 1, "new_bonds_angstrom": {"N162–Al210": 2.3, "Al214–N226": 1.81, "N226–Al242": 1.81, "N226–Ga256": 1.87, "N230–N237": 1.48, "N230–N266": 1.46}, "broken_bonds_angstrom": {"Al210–N226": 4.17, "Al214–N230": 3.72, "N226–Al246": 3.96, "N226–Ga254": 5.36, "N230–Al242": 3.77, "N230–Ga256": 3.65}}, {"eV_higher": 0.26, "net_spin_moment_mu_B": 1, "new_bonds_angstrom": {"N230–N237": 1.48, "N237–N266": 1.47}, "broken_bonds_angstrom": {"Ga221–N237": 3.72, "N237–Al241": 3.76, "N237–Al247": 3.03}}, {"eV_higher": 0.38, "net_spin_moment_mu_B": 1, "new_bonds_angstrom": {"N226–N230": 1.27}, "broken_bonds_angstrom": {"N226–Ga254": 3.39, "N230–Ga256": 3.41}}, {"eV_higher": 0.53, "net_spin_moment_mu_B": 1, "new_bonds_angstrom": {"N226–N237": 1.6, "N230–N237": 1.59, "N237–N266": 1.57}, "broken_bonds_angstrom": {"Ga221–N237": 3.42, "N237–Al241": 3.55, "N237–Al247": 3.55}}, {"eV_higher": 0.59, "net_spin_moment_mu_B": 1, "new_bonds_angstrom": {"N226–N237": 1.47, "N230–N237": 1.47, "N237–N266": 1.43}, "broken_bonds_angstrom": {"Ga221–N237": 3.5, "N237–Al241": 3.71, "N237–Al247": 3.73, "N266–Ga285": 2.35}}]}}, {"charge": "+1", "formation_energy_eV": {"HSE06": 7.35, "HISS": 6.9, "r²SCAN": 7.63}, "in_HSE06": {"net_spin_moment_mu_B": 0, "atoms": [{"atom": "N230", "bonds_angstrom": {"Al242": 1.898, "Al214": 1.902, "Ga256": 1.945}, "bond_angles_degrees": [114.1, 116.6, 117.1], "iao_charge": -0.68, "iao_charge_in_the_clean_stack": -0.96}, {"atom": "N226", "bonds_angstrom": {"Al246": 1.898, "Al210": 1.903, "Ga254": 1.945}, "bond_angles_degrees": [114.0, 116.6, 117.2], "iao_charge": -0.68, "iao_charge_in_the_clean_stack": -0.96}, {"atom": "N266", "bonds_angstrom": {"Al274": 1.918, "Al278": 1.919, "Ga285": 1.967}, "bond_angles_degrees": [115.9, 116.0, 117.9], "iao_charge": -0.67, "iao_charge_in_the_clean_stack": -0.96}, {"atom": "N237", "bonds_angstrom": {"Al241": 1.901, "Al247": 1.901, "Ga221": 1.951}, "bond_angles_degrees": [113.6, 113.7, 120.8], "iao_charge": -0.68, "iao_charge_in_the_clean_stack": -0.96}], "distances_across_the_defect_angstrom": {"N230–N266": 3.57, "N226–N266": 3.58, "N266–N237": 3.59, "N230–N226": 3.61, "N230–N237": 3.7, "N226–N237": 3.71}, "largest_move_of_a_host_atom_angstrom": {"within 5 Å": 0.29, "beyond": 0.03}, "hirshfeld_spins": {"N230": 0.74, "N237": -0.74, "N226": -0.74, "N266": 0.74}, "localised_orbitals": [{"eV": 1.02, "spin": "down", "filling": 0.0, "share_on_the_near_atoms": 0.81, "largest_shares": {"N230": 0.36, "N266": 0.33}}, {"eV": 1.07, "spin": "up", "filling": 0.0, "share_on_the_near_atoms": 0.82, "largest_shares": {"N226": 0.35, "N237": 0.34}}, {"eV": 1.47, "spin": "up", "filling": 0.0, "share_on_the_near_atoms": 0.83, "largest_shares": {"N237": 0.37, "N226": 0.35}}], "included_correction_for_periodic_images_eV": 0.1, "near_atoms_angstrom": {"N266": [0.02, 0.01, 2.19], "N230": [1.83, -1.03, -0.71], "N226": [0.03, 2.1, -0.71], "N237": [-1.87, -1.08, -0.65], "N202": [0.02, 0.01, -3.07], "Ga285": [-1.65, -0.95, 2.54], "Al274": [0.0, 1.9, 2.55], "Al278": [1.64, -0.95, 2.55], "Ga221": [-1.61, -0.93, -2.58], "Al210": [0.0, 1.85, -2.6], "Al214": [1.6, -0.93, -2.6], "Ga254": [-1.64, 2.77, 0.02], "Al242": [3.23, 0.03, 0.02], "Ga256": [1.59, -2.81, 0.02], "Al246": [1.64, 2.78, 0.02], "Al241": [-3.26, 0.02, 0.02], "Al247": [-1.61, -2.84, 0.02]}}, "change of HSE06's formation energy in a cell of twice the area, eV": 0.0, "higher_forms_without_the_electronic_search": {"HSE06": [{"eV_higher": 0.05, "net_spin_moment_mu_B": 4}], "r²SCAN": [{"eV_higher": 0.05, "net_spin_moment_mu_B": 4}, {"eV_higher": 1.31, "net_spin_moment_mu_B": 0, "new_bonds_angstrom": {"N226–N230": 1.27}, "broken_bonds_angstrom": {"N226–Ga254": 3.38, "N230–Ga256": 3.41}}, {"eV_higher": 1.43, "net_spin_moment_mu_B": 0}, {"eV_higher": 1.47, "net_spin_moment_mu_B": 2, "new_bonds_angstrom": {"N226–N230": 1.4}, "broken_bonds_angstrom": {"N226–Ga254": 3.18, "N230–Ga256": 3.24}}, {"eV_higher": 1.62, "net_spin_moment_mu_B": 0, "new_bonds_angstrom": {"N226–N237": 1.6, "N230–N237": 1.59, "N237–N266": 1.57}, "broken_bonds_angstrom": {"Ga221–N237": 3.25, "N237–Al241": 3.46, "N237–Al247": 3.47}}, {"eV_higher": 1.94, "net_spin_moment_mu_B": 0, "new_bonds_angstrom": {"Al214–N226": 1.97, "N226–N230": 1.59, "N226–Al242": 1.91, "N226–Ga256": 2.06, "N230–Al246": 2.26, "N230–N266": 1.52}, "broken_bonds_angstrom": {"Al210–N226": 3.93, "Al214–N230": 3.15, "N226–Al246": 3.34, "N226–Ga254": 4.92, "N230–Al242": 2.38, "N230–Ga256": 3.26}}]}}, {"charge": "0", "formation_energy_eV": {"HSE06": 7.82, "HISS": 8.07, "r²SCAN": 7.42}, "in_HSE06": {"net_spin_moment_mu_B": 3, "atoms": [{"atom": "N230", "bonds_angstrom": {"Al242": 1.873, "Al214": 1.876, "Ga256": 1.924}, "bond_angles_degrees": [113.0, 115.7, 116.3], "iao_charge": -0.77, "iao_charge_in_the_clean_stack": -0.96}, {"atom": "N226", "bonds_angstrom": {"Al246": 1.875, "Al210": 1.877, "Ga254": 1.924}, "bond_angles_degrees": [113.1, 115.8, 116.4], "iao_charge": -0.77, "iao_charge_in_the_clean_stack": -0.96}, {"atom": "N266", "bonds_angstrom": {"Al278": 1.889, "Al274": 1.889, "Ga285": 1.937}, "bond_angles_degrees": [115.3, 115.3, 117.2], "iao_charge": -0.78, "iao_charge_in_the_clean_stack": -0.96}, {"atom": "N237", "bonds_angstrom": {"Al241": 1.883, "Al247": 1.884, "Ga221": 1.931}, "bond_angles_degrees": [113.0, 113.1, 120.4], "iao_charge": -0.74, "iao_charge_in_the_clean_stack": -0.96}], "distances_across_the_defect_angstrom": {"N230–N266": 3.47, "N226–N266": 3.48, "N266–N237": 3.5, "N230–N226": 3.52, "N230–N237": 3.62, "N226–N237": 3.63}, "largest_move_of_a_host_atom_angstrom": {"within 5 Å": 0.25, "beyond": 0.02}, "hirshfeld_spins": {"N237": 0.64, "N226": 0.59, "N230": 0.59, "N266": 0.57}, "hyperfine_couplings_MHz": [{"atom": "N237", "isotope": "N-14", "isotropic": 10.4, "principal_values": [-0.9, -0.8, 32.7]}, {"atom": "N226", "isotope": "N-14", "isotropic": 10.8, "principal_values": [0.3, 0.5, 31.6]}, {"atom": "N230", "isotope": "N-14", "isotropic": 10.8, "principal_values": [0.4, 0.6, 31.4]}, {"atom": "N266", "isotope": "N-14", "isotropic": 10.6, "principal_values": [0.6, 0.8, 30.5]}], "localised_orbitals": [{"eV": 0.27, "spin": "down", "filling": 1.0, "share_on_the_near_atoms": 0.77, "largest_shares": {"N266": 0.2, "N230": 0.17, "N226": 0.17, "N237": 0.13}}, {"eV": 1.59, "spin": "down", "filling": 0.0, "share_on_the_near_atoms": 0.83, "largest_shares": {"N237": 0.24, "N230": 0.23, "N226": 0.19, "N266": 0.07}}, {"eV": 1.64, "spin": "down", "filling": 0.0, "share_on_the_near_atoms": 0.83, "largest_shares": {"N226": 0.34, "N230": 0.24, "N266": 0.08, "N237": 0.07}}, {"eV": 1.71, "spin": "down", "filling": 0.0, "share_on_the_near_atoms": 0.83, "largest_shares": {"N266": 0.37, "N237": 0.28, "N230": 0.07}}], "included_correction_for_periodic_images_eV": 0.0, "near_atoms_angstrom": {"N266": [0.02, 0.01, 2.13], "N230": [1.79, -1.0, -0.69], "N226": [0.03, 2.05, -0.69], "N237": [-1.84, -1.06, -0.63], "N202": [0.02, 0.01, -3.09], "Ga285": [-1.62, -0.94, 2.51], "Al274": [0.0, 1.86, 2.52], "Al278": [1.61, -0.93, 2.52], "Al214": [1.58, -0.92, -2.55], "Al210": [0.0, 1.83, -2.55], "Ga221": [-1.6, -0.93, -2.55], "Ga254": [-1.61, 2.75, 0.02], "Al242": [3.19, 0.02, 0.02], "Ga256": [1.58, -2.78, 0.02], "Al246": [1.61, 2.76, 0.02], "Al241": [-3.23, 0.02, 0.02], "Al247": [-1.6, -2.82, 0.02]}}, "change of HSE06's formation energy in a cell of twice the area, eV": 0.0, "higher_forms_without_the_electronic_search": {"HSE06": [{"eV_higher": 0.08, "net_spin_moment_mu_B": 1}], "r²SCAN": [{"eV_higher": 0.14, "net_spin_moment_mu_B": 1}]}}, {"charge": "−1", "formation_energy_eV": {"HSE06": 9.0, "HISS": 9.53, "r²SCAN": 8.13}, "in_HSE06": {"net_spin_moment_mu_B": 2, "atoms": [{"atom": "N230", "bonds_angstrom": {"Al242": 1.882, "Al214": 1.888, "Ga256": 1.933}, "bond_angles_degrees": [113.7, 116.7, 118.4], "iao_charge": -0.69, "iao_charge_in_the_clean_stack": -0.96}, {"atom": "N226", "bonds_angstrom": {"Al246": 1.807, "Al210": 1.819, "Ga254": 1.871}, "bond_angles_degrees": [110.6, 114.8, 115.8], "iao_charge": -1.03, "iao_charge_in_the_clean_stack": -0.96}, {"atom": "N266", "bonds_angstrom": {"Al278": 1.897, "Al274": 1.9, "Ga285": 1.946}, "bond_angles_degrees": [116.7, 116.7, 118.6], "iao_charge": -0.69, "iao_charge_in_the_clean_stack": -0.96}, {"atom": "N237", "bonds_angstrom": {"Al247": 1.811, "Al241": 1.817, "Ga221": 1.871}, "bond_angles_degrees": [110.3, 111.2, 119.8], "iao_charge": -1.04, "iao_charge_in_the_clean_stack": -0.96}], "distances_across_the_defect_angstrom": {"N266–N237": 3.47, "N226–N266": 3.47, "N230–N226": 3.51, "N226–N237": 3.55, "N230–N266": 3.57, "N230–N237": 3.62}, "largest_move_of_a_host_atom_angstrom": {"within 5 Å": 0.26, "beyond": 0.03}, "hirshfeld_spins": {"N230": 0.72, "N266": 0.71}, "hyperfine_couplings_MHz": [{"atom": "N230", "isotope": "N-14", "isotropic": 15.6, "principal_values": [-3.3, -3.0, 53.2]}, {"atom": "N266", "isotope": "N-14", "isotropic": 15.7, "principal_values": [-3.0, -2.8, 53.0]}, {"atom": "Al214", "isotope": "Al-27", "isotropic": -13.9, "principal_values": [-14.5, -14.4, -12.7]}, {"atom": "N226", "isotope": "N-14", "isotropic": 4.5, "principal_values": [2.1, 2.4, 9.2]}], "localised_orbitals": [{"eV": 0.26, "spin": "up", "filling": 1.0, "share_on_the_near_atoms": 0.74, "largest_shares": {"N226": 0.37, "N237": 0.24}}, {"eV": 0.29, "spin": "down", "filling": 1.0, "share_on_the_near_atoms": 0.75, "largest_shares": {"N237": 0.28, "N226": 0.26, "N266": 0.06, "N230": 0.04}}, {"eV": 0.57, "spin": "up", "filling": 1.0, "share_on_the_near_atoms": 0.79, "largest_shares": {"N237": 0.42, "N226": 0.27}}, {"eV": 0.88, "spin": "down", "filling": 1.0, "share_on_the_near_atoms": 0.81, "largest_shares": {"N237": 0.35, "N226": 0.34}}, {"eV": 2.0, "spin": "down", "filling": 0.0, "share_on_the_near_atoms": 0.82, "largest_shares": {"N266": 0.31, "N230": 0.29, "N226": 0.08, "N237": 0.05}}, {"eV": 2.31, "spin": "down", "filling": 0.0, "share_on_the_near_atoms": 0.83, "largest_shares": {"N230": 0.38, "N266": 0.34}}], "included_correction_for_periodic_images_eV": 0.1, "near_atoms_angstrom": {"N226": [0.05, 2.0, -0.65], "N237": [-1.78, -1.04, -0.57], "N266": [0.02, 0.01, 2.19], "N230": [1.83, -1.02, -0.71], "Ga221": [-1.6, -0.93, -2.43], "Al210": [0.0, 1.83, -2.46], "N202": [0.02, 0.01, -3.09], "Ga285": [-1.64, -0.95, 2.48], "Ga254": [-1.55, 2.71, -0.01], "Al274": [0.0, 1.88, 2.5], "Al214": [1.58, -0.92, -2.57], "Al278": [1.63, -0.94, 2.53], "Al246": [1.56, 2.76, 0.0], "Al241": [-3.18, -0.03, -0.01], "Ga256": [1.56, -2.8, 0.01], "Al247": [-1.63, -2.76, -0.01], "Al242": [3.2, 0.04, 0.02]}}, "change of HSE06's formation energy in a cell of twice the area, eV": -0.01, "higher_forms_without_the_electronic_search": {"r²SCAN": [{"eV_higher": 0.69, "net_spin_moment_mu_B": 0}]}}, {"charge": "−2", "formation_energy_eV": {"HSE06": 10.58, "HISS": 11.52, "r²SCAN": 9.26}, "in_HSE06": {"net_spin_moment_mu_B": 1, "atoms": [{"atom": "N230", "bonds_angstrom": {"Al242": 1.881, "Al214": 1.883, "Ga256": 1.933}, "bond_angles_degrees": [114.7, 117.5, 117.8], "iao_charge": -0.68, "iao_charge_in_the_clean_stack": -0.96}, {"atom": "N226", "bonds_angstrom": {"Al210": 1.796, "Al246": 1.798, "Ga254": 1.86}, "bond_angles_degrees": [112.4, 115.5, 116.9], "iao_charge": -1.05, "iao_charge_in_the_clean_stack": -0.96}, {"atom": "N266", "bonds_angstrom": {"Al278": 1.807, "Al274": 1.819, "Ga285": 1.867}, "bond_angles_degrees": [116.3, 117.0, 119.2], "iao_charge": -1.05, "iao_charge_in_the_clean_stack": -0.96}, {"atom": "N237", "bonds_angstrom": {"Al247": 1.805, "Al241": 1.809, "Ga221": 1.852}, "bond_angles_degrees": [111.8, 112.7, 119.7], "iao_charge": -1.05, "iao_charge_in_the_clean_stack": -0.96}], "distances_across_the_defect_angstrom": {"N266–N237": 3.54, "N226–N266": 3.55, "N230–N226": 3.55, "N230–N266": 3.59, "N226–N237": 3.62, "N230–N237": 3.65}, "largest_move_of_a_host_atom_angstrom": {"within 5 Å": 0.26, "beyond": 0.04}, "hirshfeld_spins": {"N230": 0.73}, "hyperfine_couplings_MHz": [{"atom": "N230", "isotope": "N-14", "isotropic": 31.7, "principal_values": [-6.7, -6.1, 107.9]}, {"atom": "Ga256", "isotope": "Ga-69", "isotropic": -102.9, "principal_values": [-104.6, -103.7, -100.4]}, {"atom": "Al242", "isotope": "Al-27", "isotropic": -30.2, "principal_values": [-31.6, -30.9, -28.0]}, {"atom": "Al214", "isotope": "Al-27", "isotropic": -28.7, "principal_values": [-30.2, -29.7, -26.1]}], "localised_orbitals": [{"eV": 1.09, "spin": "up", "filling": 1.0, "share_on_the_near_atoms": 0.8, "largest_shares": {"N237": 0.36, "N226": 0.32}}, {"eV": 1.16, "spin": "up", "filling": 1.0, "share_on_the_near_atoms": 0.78, "largest_shares": {"N266": 0.42, "N226": 0.15, "N237": 0.12}}, {"eV": 1.16, "spin": "down", "filling": 1.0, "share_on_the_near_atoms": 0.81, "largest_shares": {"N237": 0.41, "N226": 0.25}}, {"eV": 1.24, "spin": "down", "filling": 1.0, "share_on_the_near_atoms": 0.78, "largest_shares": {"N266": 0.41, "N226": 0.22, "N237": 0.06}}, {"eV": 2.51, "spin": "down", "filling": 0.0, "share_on_the_near_atoms": 0.84, "largest_shares": {"N230": 0.68}}], "included_correction_for_periodic_images_eV": 0.39, "near_atoms_angstrom": {"N226": [0.05, 2.04, -0.69], "N237": [-1.81, -1.06, -0.61], "N266": [0.04, 0.0, 2.21], "N230": [1.84, -1.03, -0.71], "Ga285": [-1.57, -0.91, 2.46], "Ga221": [-1.61, -0.93, -2.44], "Al210": [0.0, 1.84, -2.47], "Al274": [0.0, 1.8, 2.51], "N202": [0.01, 0.01, -3.1], "Ga254": [-1.54, 2.7, 0.0], "Al278": [1.56, -0.91, 2.54], "Al214": [1.57, -0.91, -2.57], "Al246": [1.55, 2.75, 0.0], "Al241": [-3.18, -0.03, -0.01], "Al242": [3.19, 0.04, 0.04], "Ga256": [1.56, -2.79, 0.03], "Al247": [-1.63, -2.75, -0.01]}}, "change of HSE06's formation energy in a cell of twice the area, eV": 0.04}, {"charge": "−3", "formation_energy_eV": {"HSE06": 12.53, "HISS": 13.95, "r²SCAN": 10.73}, "in_HSE06": {"net_spin_moment_mu_B": 0, "atoms": [{"atom": "N230", "bonds_angstrom": {"Al214": 1.791, "Al242": 1.793, "Ga256": 1.847}, "bond_angles_degrees": [113.4, 116.4, 116.9], "iao_charge": -1.06, "iao_charge_in_the_clean_stack": -0.96}, {"atom": "N226", "bonds_angstrom": {"Al210": 1.791, "Al246": 1.794, "Ga254": 1.847}, "bond_angles_degrees": [113.4, 116.5, 116.7], "iao_charge": -1.06, "iao_charge_in_the_clean_stack": -0.96}, {"atom": "N266", "bonds_angstrom": {"Al278": 1.812, "Al274": 1.813, "Ga285": 1.861}, "bond_angles_degrees": [118.1, 118.3, 120.5], "iao_charge": -1.05, "iao_charge_in_the_clean_stack": -0.96}, {"atom": "N237", "bonds_angstrom": {"Al241": 1.8, "Al247": 1.802, "Ga221": 1.849}, "bond_angles_degrees": [112.3, 112.3, 121.0], "iao_charge": -1.06, "iao_charge_in_the_clean_stack": -0.96}], "distances_across_the_defect_angstrom": {"N230–N226": 3.54, "N266–N237": 3.61, "N230–N237": 3.63, "N230–N266": 3.63, "N226–N266": 3.63, "N226–N237": 3.64}, "largest_move_of_a_host_atom_angstrom": {"within 5 Å": 0.35, "beyond": 0.06}, "localised_orbitals": [{"eV": 0.77, "spin": "both", "filling": 1.0, "share_on_the_near_atoms": 0.71, "largest_shares": {"N266": 0.18, "N230": 0.15, "N237": 0.14, "N226": 0.14}}, {"eV": 1.46, "spin": "both", "filling": 1.0, "share_on_the_near_atoms": 0.77, "largest_shares": {"N266": 0.35, "N237": 0.18, "N230": 0.1}}, {"eV": 1.52, "spin": "both", "filling": 1.0, "share_on_the_near_atoms": 0.8, "largest_shares": {"N237": 0.3, "N226": 0.25, "N266": 0.1, "N230": 0.05}}, {"eV": 1.6, "spin": "both", "filling": 1.0, "share_on_the_near_atoms": 0.8, "largest_shares": {"N230": 0.39, "N226": 0.25, "N237": 0.06}}], "included_correction_for_periodic_images_eV": 0.87, "near_atoms_angstrom": {"N230": [1.8, -1.01, -0.69], "N226": [0.03, 2.06, -0.69], "N237": [-1.83, -1.06, -0.6], "N266": [0.02, 0.01, 2.31], "Ga221": [-1.59, -0.92, -2.43], "Ga285": [-1.58, -0.92, 2.46], "Al210": [0.0, 1.83, -2.46], "Al214": [1.58, -0.92, -2.46], "Al274": [0.0, 1.81, 2.51], "N202": [0.02, 0.01, -3.1], "Al278": [1.57, -0.91, 2.51], "Ga254": [-1.55, 2.72, 0.0], "Ga256": [1.58, -2.71, 0.0], "Al242": [3.14, -0.03, 0.0], "Al246": [1.55, 2.74, 0.0], "Al241": [-3.18, -0.03, -0.01], "Al247": [-1.62, -2.75, -0.01]}}, "change of HSE06's formation energy in a cell of twice the area, eV": 0.03}], "agreement_of_the_functionals": {"formation_energies_of_one_sign": "8 of 8"}, "run_times": ["r²SCAN relaxation in our DFT code (320 atoms): 85 s on 16 vCPUs (AMD EPYC).", "search of the defect's forms with the learned potential PET-MAD, 2 runs (319 atoms): 482 to 487 s each on 16 vCPUs (AMD EPYC).", "r²SCAN single point with a search for lower states in our DFT code (320 atoms): 108 s on 32 vCPUs (AMD EPYC).", "r²SCAN rough single points on the proposed forms in our DFT code, 4 runs (319 atoms): 157 to 508 s each on 16 vCPUs (AMD EPYC, Intel Xeon).", "r²SCAN relaxation in our DFT code, 52 runs (319 to 320 atoms): 11 to 54 s each on one H100.", "relaxations with a learned potential, and not DFT, 15 runs (319 atoms): 7 to 20 s each on one shared H100.", "r²SCAN single point with a search for lower states in our DFT code, 8 runs (319 atoms): 14 to 50 s each on one H100.", "r²SCAN relaxation in our DFT code (319 atoms): 800 s on 32 vCPUs (AMD EPYC).", "HSE06 relaxation in our DFT code (320 atoms): 271 s on 32 vCPUs (AMD EPYC).", "HSE06 single point with a search for lower states in our DFT code (320 atoms): 49 s on one H200.", "HSE06 relaxation in our DFT code, 22 runs (319 to 639 atoms): 19 to 152 s each on one H100.", "HSE06 single point with a search for lower states in our DFT code, 20 runs (319 atoms): 52 to 332 s each on one H100.", "HISS single point with a search for lower states in our DFT code, 8 runs (319 atoms): 65 to 220 s each on one H100.", "HISS single point with a search for lower states in our DFT code (320 atoms): 75 s on one H200.", "TASK single point with a search for lower states in our DFT code, 8 runs (319 atoms): 15 to 65 s each on one H100.", "TASK single point with a search for lower states in our DFT code (320 atoms): 121 s on 32 vCPUs (AMD EPYC).", "HSE06 relaxation in our DFT code (640 atoms): 41 s on one H200."]}